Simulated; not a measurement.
{"material": "amorphous B₆₂La₂₄Si₇Ti₇ oxide", "family": "silicate glasses and oxynitrides", "design": {"base": "B", "second": "Ti", "second_percent": 7, "third": "Si", "third_percent": 7, "fourth": "La", "fourth_percent": 24, "nitrogen": 0}, "nominal_atomic_percent": {"B": 24.12, "La": 9.34, "O": 61.09, "Si": 2.72, "Ti": 2.72}, "method": "One cell of this glass, which learned potentials quenched from the melt and DFT then relaxed. One cell's values scatter about the glass's. Springs kept the hot anions from pairing. So fast a quench leaves more disorder than a real glass has, and the composition may really crystallise or unmix. VASP then calculated the cells in r²SCAN+rVV10 at one k-point, without spin. A learned potential proposes how the ions follow a strain or a field, and directions in which it slides are pinned. That can leave one cell's modulus a fifth too high. The moduli are Voigt's averages, an upper bound. Neighbours are counted within 1.32 times the cation's usual distance to its three nearest anions, and their means are over the cations. The mean bond length averages each kind of bond's median. The formation energy is from the elements' crystals and molecules, with no correction. The electrons' responses are plain r²SCAN's. The spectrum is of independent electrons on a finer mesh, with the empty bands raised by HSE06's shift. Tauc's line is fitted where α is 30,000 to 200,000 per cm, and no gap is given where it ends well below the cells' lowest transitions. The index is at 633 nm, from ε∞ in a finite field, with that spectrum's dispersion.", "check_against_measurements": {"summary": "Against measurements on dense films and bulk glasses of oxides and oxynitrides, this method's mean error, and its root-mean-square error in a change, were: density 1% low and 5% (45 cases); Young's modulus 18% low and 21% (29 cases); index 1% high and 3% (34 cases); dielectric constant κ 3% low and 37% (76 cases); Tauc gap 13% low and 23% (31 cases, and 1 with no value). Over amorphous materials of all sorts, they were 1% high and 2% for 50 bond lengths, and 1% high and 13% for 53 coordination numbers. No formation energy or thermal conductivity was compared.", "properties": {"density": {"bar": "met", "least_change_taken_as_resolved": "12%"}, "Young's modulus": {"bar": "missed, with an error in a change of 21% (23% among films), against a bar of 11% and 64% for predicting no change", "least_change_taken_as_resolved": "26%"}, "refractive index": {"bar": "missed, with an error in a change of 4.1% among films, against a bar of 3.5% and 19% for predicting no change", "least_change_taken_as_resolved": "7%"}, "dielectric constant κ": {"bar": "missed, with an error in a change of 37% (45% among films), against a bar of 15% and 90% for predicting no change", "least_change_taken_as_resolved": "57%"}, "Tauc gap": {"bar": "missed, with an error in a change of 23%, against a bar of 9% and 39% for predicting no change", "least_change_taken_as_resolved": "26%"}, "mean bond length": {"bar": "missed, with an error in a change of 2.7% among films, against a bar of 2% and 22% for predicting no change", "least_change_taken_as_resolved": "4%"}, "mean coordination number": {"bar": "missed, with an error in a change of 13% (15% among films), against a bar of 10% and 69% for predicting no change", "least_change_taken_as_resolved": "17%"}}}, "atoms_in_the_cell": {"B": 24, "La": 10, "O": 61, "Si": 3, "Ti": 2}, "density_g_per_cm3": 3.69, "youngs_modulus_gpa": 62.23, "mean_coordination": 4.462, "mean_bond_length_angstrom": 1.924, "formation_energy_ev_per_atom": -2.999, "static_dielectric_constant": 10.069, "refractive_index": 1.737, "bulk_modulus_gpa": 56.803, "shear_modulus_gpa": 23.618, "electronic_dielectric_constant": 2.958, "hse06_gap_between_levels_at_gamma_ev": 4.89, "failures": [], "structure_from_the_learned_potential": {"cubic_cell_side_angstrom": 10.809, "positions_angstrom": {"B": [[1.781, 4.525, 0.453], [0.028, 5.131, 9.723], [6.673, 5.59, 5.173], [6.324, 1.233, 3.405], [8.912, 7.471, 1.257], [5.14, 9.502, 2.379], [8.564, 5.059, 3.832], [0.131, 7.095, 6.137], [8.244, 1.501, 1.905], [6.737, 4.981, 8.891], [3.016, 6.933, 9.439], [9.508, 8.386, 3.444], [0.23, 5.275, 4.362], [9.287, 8.777, 10.192], [4.741, 5.369, 10.435], [3.275, 10.317, 3.66], [4.531, 2.014, 1.826], [6.865, 7.563, 8.21], [4.759, 4.56, 6.533], [9.264, 0.013, 6.92], [3.344, 1.484, 5.397], [10.106, 2.311, 6.497], [3.517, 5.612, 2.027], [9.308, 8.392, 7.736]], "La": [[6.197, 6.793, 2.21], [9.317, 4.905, 7.362], [6.827, 9.37, 5.373], [6.495, 0.136, 10.552], [9.064, 4.136, 1.009], [0.549, 9.931, 4.912], [2.39, 3.829, 7.952], [3.379, 7.04, 4.727], [6.62, 2.234, 6.749], [1.608, 8.659, 1.399]], "O": [[0.736, 2.003, 0.86], [7.397, 0.685, 2.658], [3.406, 7.007, 2.303], [0.471, 0.044, 2.751], [5.568, 0.982, 8.528], [9.531, 4.733, 9.668], [2.348, 10.717, 0.433], [3.229, 2.778, 5.049], [4.599, 5.391, 0.979], [3.13, 7.503, 8.178], [8.885, 2.842, 6.214], [2.892, 0.476, 4.566], [5.996, 4.977, 10.04], [10.733, 5.821, 5.578], [4.708, 3.574, 7.454], [6.112, 6.684, 4.686], [8.083, 5.401, 5.084], [7.312, 3.896, 8.38], [5.686, 8.115, 8.645], [5.585, 8.778, 3.444], [9.858, 8.244, 0.603], [2.336, 7.426, 10.444], [6.013, 4.587, 5.836], [3.221, 2.372, 2.095], [0.305, 3.086, 6.947], [1.524, 5.109, 4.11], [2.928, 1.581, 9.061], [4.66, 1.56, 0.554], [5.5, 2.15, 2.796], [8.419, 9.785, 10.274], [3.73, 5.383, 6.329], [6.183, 0.858, 4.689], [3.782, 9.954, 8.484], [2.568, 9.173, 3.715], [3.81, 5.744, 9.509], [7.688, 4.826, 2.842], [2.301, 4.88, 1.663], [9.85, 9.638, 7.234], [7.128, 6.207, 8.281], [2.331, 3.668, 10.391], [7.952, 0.242, 6.881], [9.941, 4.947, 3.549], [0.959, 2.626, 3.391], [8.18, 6.495, 0.712], [0.011, 8.157, 3.259], [4.226, 10.525, 2.696], [5.585, 9.227, 1.141], [9.832, 7.326, 6.907], [1.197, 7.836, 5.861], [9.674, 8.115, 9.083], [3.974, 4.924, 3.255], [9.435, 1.95, 2.462], [3.772, 1.096, 6.638], [10.258, 0.909, 6.446], [8.567, 7.795, 2.58], [0.733, 5.385, 8.618], [7.779, 8.356, 7.567], [0.525, 5.104, 0.229], [9.039, 9.14, 4.475], [7.882, 1.975, 0.7], [4.635, 8.658, 6.276]], "Si": [[0.272, 1.578, 2.356], [4.294, 8.559, 7.839], [4.002, 0.721, 8.223]], "Ti": [[2.57, 3.615, 3.465], [2.555, 1.592, 0.212]]}}, "structure_relaxed_by_dft": {"cubic_cell_side_angstrom": 10.806, "positions_angstrom": {"B": [[1.765, 4.44, 0.453], [0.022, 5.202, 9.74], [6.711, 5.572, 5.156], [6.389, 1.263, 3.434], [8.803, 7.533, 1.24], [5.113, 9.55, 2.449], [8.612, 5.086, 3.76], [0.168, 7.079, 6.145], [8.241, 1.567, 1.845], [6.754, 4.892, 8.88], [2.998, 6.84, 9.454], [9.484, 8.343, 3.457], [0.255, 5.309, 4.318], [9.289, 8.803, 10.192], [4.768, 5.317, 10.422], [3.239, 10.362, 3.675], [4.57, 2.018, 1.854], [6.852, 7.479, 8.206], [4.8, 4.579, 6.55], [9.256, 10.792, 6.932], [3.305, 1.513, 5.41], [10.108, 2.285, 6.487], [3.508, 5.613, 1.999], [9.337, 8.357, 7.748]], "La": [[6.122, 6.849, 2.234], [9.361, 4.878, 7.321], [6.825, 9.335, 5.411], [6.453, 0.073, 10.513], [8.684, 4.205, 0.718], [0.509, 9.936, 4.903], [2.429, 3.763, 7.977], [3.372, 7.049, 4.736], [6.631, 2.222, 6.747], [1.596, 8.585, 1.384]], "O": [[0.84, 1.911, 0.833], [7.516, 0.779, 2.734], [3.404, 7.017, 2.288], [0.312, 0.146, 2.826], [5.553, 0.976, 8.508], [9.464, 5.201, 9.638], [2.445, 10.619, 0.503], [3.217, 2.805, 5.047], [4.599, 5.405, 0.959], [3.095, 7.494, 8.231], [8.887, 2.815, 6.188], [2.836, 0.485, 4.615], [6.033, 4.874, 10.059], [10.754, 5.817, 5.56], [4.782, 3.624, 7.513], [6.147, 6.681, 4.691], [8.115, 5.364, 5.033], [7.437, 3.812, 8.475], [5.689, 8.067, 8.669], [5.515, 8.793, 3.515], [9.815, 8.251, 0.622], [2.263, 7.226, 10.471], [6.052, 4.574, 5.834], [3.26, 2.378, 2.124], [0.318, 3.065, 6.926], [1.562, 5.174, 4.083], [2.913, 1.518, 9.091], [4.692, 1.544, 0.581], [5.565, 2.173, 2.799], [8.419, 9.809, 10.267], [3.756, 5.378, 6.322], [6.2, 0.849, 4.707], [3.797, 9.924, 8.474], [2.534, 9.211, 3.67], [3.881, 5.707, 9.46], [7.726, 4.904, 2.757], [2.281, 4.892, 1.642], [9.841, 9.592, 7.183], [7.037, 6.103, 8.202], [2.403, 3.636, 10.4], [7.942, 0.227, 6.941], [9.981, 4.994, 3.497], [0.957, 2.719, 3.332], [7.954, 6.686, 0.63], [10.802, 8.152, 3.25], [4.236, 10.595, 2.762], [5.581, 9.259, 1.218], [9.886, 7.277, 6.956], [1.218, 7.84, 5.854], [9.729, 8.163, 9.095], [3.993, 4.937, 3.226], [9.438, 2.154, 2.242], [3.738, 1.156, 6.664], [10.257, 0.883, 6.467], [8.537, 7.759, 2.596], [0.789, 5.303, 8.64], [7.794, 8.264, 7.592], [0.44, 4.873, 0.229], [9.006, 9.068, 4.51], [7.762, 1.932, 0.633], [4.633, 8.601, 6.304]], "Si": [[0.24, 1.663, 2.319], [4.291, 8.504, 7.868], [3.989, 0.698, 8.216]], "Ti": [[2.576, 3.648, 3.454], [2.61, 1.513, 0.248]]}}, "run_times": ["melt and quench on the learned potential PET-MAD-S 1.6, 6 runs (100 to 103 atoms): 4,865 to 5,686 s each on 4 vCPUs (Intel Xeon).", "r²SCAN+rVV10 relaxation in VASP, 6 runs (100 to 103 atoms): 329 to 1,357 s each on 16 vCPUs (AMD EPYC, Intel Xeon).", "r²SCAN response to a field in VASP, 4 runs (100 to 103 atoms): 1,476 to 2,745 s each on 16 vCPUs (AMD EPYC).", "r²SCAN response to a field in VASP (again, by damped steps, as the Born charges had missed their sum rule) (103 atoms): 1,845 s on 16 vCPUs (AMD EPYC).", "r²SCAN+rVV10 force constants in VASP, 4 runs (100 to 103 atoms): 649 to 1,049 s each on 16 vCPUs (AMD EPYC).", "r²SCAN+rVV10 elastic constants in VASP, 6 runs (100 to 103 atoms): 1,065 to 3,236 s each on 16 vCPUs (AMD EPYC).", "HSE06 levels in VASP, 4 runs (100 to 103 atoms): 230 to 300 s each on 16 vCPUs (AMD EPYC).", "r²SCAN optical spectrum in VASP, 4 runs (100 to 103 atoms): 559 to 912 s each on 16 vCPUs (AMD EPYC, Intel Xeon)."]}